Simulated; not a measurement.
{"formula": "CsKAuP", "space_group": "P2_1/m", "property": "band gap", "method": {"name": "HSE06, without phonons or spin–orbit coupling, but for the values that name the coupling", "program": "dft", "known_error": "In our tests on 150 semiconductors to which it gave 1 to 4 eV, HSE06 missed the measured gap by 0.3 eV on average, and was up to about 1 eV too narrow in ionic ones."}, "notes": ["The change that spin–orbit coupling makes to the gap is from HSE06 made self-consistent with it.", "In our tests on 16 gaps under 4 eV, HSE06 with the coupling was 0.2 eV narrower than measured on average, and it can be 1 eV narrower in an ionic crystal.", "Coordinates of k are in the reciprocal axes of the conventional cell."], "structure": {"cell": {"a": 6.178, "b": 6.268, "c": 6.696, "beta": 108.69}, "sites": [["Cs", "2e", 0.4474, 0.25, 0.8268], ["K", "2e", 0.8031, 0.25, 0.5079], ["Au", "2a", 0, 0, 0], ["P", "2e", 0.2044, 0.25, 0.2654]], "relaxed_in": "r²SCAN+rVV10", "starting_structure": "a calculated one from the Open Quantum Materials Database"}, "values": {"band_gap_eV": 1.36, "gap_type": "direct", "valence_top_at": "zone-boundary point k = (0, 0, 0.5)", "conduction_bottom_at": "zone-boundary point k = (0, 0, 0.5)", "least_direct_gap_eV": 1.36, "band_gap_with_spin_orbit_eV": 1.29, "least_direct_gap_with_spin_orbit_eV": 1.29}, "ground_state": {"method": "r²SCAN+rVV10", "program": "dft", "energy_above_hull_meV_per_atom": 14, "band_gap_eV": 0.98, "band_gap_with_spin_orbit_eV": 0.91, "magnetic_order": "none"}, "run_times": {"this_property": ["HSE06 single point with band energies, 2 runs (8 atoms): 7 s (20 k-points, bands at 1 k-point) and 27 s (72 k-points, bands at 2 k-points) on 16 vCPUs (Intel Xeon).", "HSE06+SOC single point with band energies (8 atoms, 20 k-points, bands at 1 k-point): 44 s on 16 vCPUs (Intel Xeon).", "Together these used 21 vCPU-minutes."]}}